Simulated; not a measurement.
{"formula": "La4SbSeS2", "space_group": "P2/m", "property": "orbital make-up of the electronic states", "method": {"name": "r²SCAN+rVV10, with Löwdin's projections of the states", "program": "our DFT code", "known_error": "In our tests on 61 crystals, our DFT code and VASP agreed within 0.05 eV on a centre and 1 point on a share nine times in ten, but another choice of orbitals often changes a share by 10 to 60% of itself, and typically moves a centre by 0.1 eV, or by 0.3 for an early metal's d and 0.7 for a metal's p."}, "notes": ["Our DFT code projects the states on free atoms' orbitals, made orthogonal by Löwdin's method, and our own script averages over energy, so counts and shares are approximate.", "A shell's centre is the mean energy of the middle 80% of its filled states, over all its element's atoms, and its marks are the means around their 10% and 90% points. Its count includes its share of the bonds, so a formally empty shell has one too.", "Energies are from the Fermi level, and states are counted down to −12 eV, or −17 for La 5d, Sb 5s, Sb 5p, Se 4p and S 3p. A shell may have gaps between its marks, so its centre is a mean and needn't be a level. Weight in a distant band can pull a mark far out, and the centre too.", "Densities of states are of both spins, and are converged to about 5%, except beside narrow peaks and in dips. Those at the Fermi level are averaged over about 0.1 eV, so beside a steep edge they take in its tail.", "The rest of the states lies in shells that aren't named, such as most elements' outer s, or in no orbital, as between the atoms. Most metals' empty p shells aren't projected on, so their neighbours' counts and shares take in part of that weight.", "The d shell of La is wide enough to take in part of the neighbours' states, so its weight in the filled states and at the Fermi level can be too high.", "The f shell of La is empty in the free atom, so its count is mixed in from other states, and its weight in the filled states and at the Fermi level depends much on the projection.", "These states are calculated without spin–orbit coupling, which would split Sb 5p and Se 4p."], "values": {"filled_shells": {"La 5d": {"electrons_per_atom": 2.1, "centre_eV": null, "lower_mark_eV": null, "upper_mark_eV": -0.4}, "La 4f": {"electrons_per_atom": 0.2, "centre_eV": -2.24, "lower_mark_eV": -4.8, "upper_mark_eV": -0.2}, "Sb 5s": {"electrons_per_atom": 1.4, "centre_eV": -9.25, "lower_mark_eV": -9.4, "upper_mark_eV": -8.7}, "Sb 5p": {"electrons_per_atom": 3.7, "centre_eV": -2.38, "lower_mark_eV": -3.3, "upper_mark_eV": -1.7}, "Se 4p": {"electrons_per_atom": 4.5, "centre_eV": -4.1, "lower_mark_eV": -5.0, "upper_mark_eV": -3.5}, "S 3p": {"electrons_per_atom": 4.5, "centre_eV": -4.64, "lower_mark_eV": -5.2, "upper_mark_eV": -3.7}}, "states_at_the_fermi_level_per_eV_per_atom": 0.44, "mean_states_per_eV_per_atom_in_ranges_from_the_fermi_level": {"−1.5 to 0 eV": 0.25, "−0.3 to 0 eV": 0.38, "0 to 0.3 eV": 0.48, "0 to 1.5 eV": 0.94}, "shares_at_the_fermi_level_percent": {"La 5d": 71, "La 4f": 16, "Sb 5p": 4, "S 3p": 2, "Se 4p": 2, "the rest": 6}, "states_at_the_fermi_level_per_eV_per_atom_of_its_element": {"La 5d": 0.63, "La 4f": 0.14, "Sb 5s": 0.001, "Sb 5p": 0.13, "Se 4p": 0.055, "S 3p": 0.044}}, "structure": {"cell": {"a": 7.436, "b": 4.3, "c": 7.498, "beta": 109.41}, "sites": [["La", "2m", 0.2492, 0, 0.7312], ["La", "2n", 0.2635, 0.5, 0.2729], ["Sb", "1a", 0, 0, 0], ["Se", "1e", 0.5, 0.5, 0], ["S", "1f", 0, 0.5, 0.5], ["S", "1g", 0.5, 0, 0.5]], "relaxed_in": "r²SCAN+rVV10", "starting_structure": "a calculated one from the Alexandria database"}, "ground_state": {"method": "r²SCAN+rVV10", "program": "our DFT code", "energy_above_hull_meV_per_atom": 28, "magnetic_order": "none"}, "notes_on_the_results": {"notes": ["Part of La 5d lies far down, among the s bands, which pull its lower mark down to −8.8 eV, and can pull its centre too, which comes out at −3.14 eV, so neither is given as a value.", "Within 1.5 eV of the Fermi level the density of states, per eV and atom and averaged over about 0.1 eV, is highest (3.19) at the upper end of that range. Within 1.5 eV of the Fermi level it is lowest (0.063) at −1.35 eV."]}, "run_times": {"this_property": ["Our DFT code, r²SCAN+rVV10 single point with density of states (8 atoms, 200 k-points, 1,500-point k-mesh for the density of states): 44 s on 16 vCPUs (AMD EPYC)."]}}